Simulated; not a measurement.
{"formula": "Bi2AmO4I", "space_group": "P4/mmm", "property": "altermagnetism and spin splitting", "method": {"name": "r²SCAN", "program": "dft", "known_error": "Its classing of a given order agreed with a second analysis for all 137 antiferromagnets in our tests, so it is as sure as the calculated order and structure."}, "notes": ["In the calculated order, spins are opposed in all of the Am–Am pairs at 3.96 Å and in none at 5.60 Å. The real crystal's pattern can be another.", "The values leave out spin–orbit coupling.", "The remaining notes are on the crystal's structure and ground state.", "Nearly all the compounds of Am from which the hull is built are copies of like elements' compounds, so a missing competing phase is likelier than usual.", "A partly filled 5f shell has several states in r²SCAN, and a calculation can end in one that is up to 0.1 eV per atom above the lowest, with another gap and another ranking of the magnetic orders. In our tests against measurement, r²SCAN bound trivalent americium too weakly, by about 0.8 eV for each Am atom, and tetravalent by 0.4. So it can make americium divalent where it really isn't.", "The moments on americium are the spins alone, without the orbital moment. In trivalent americium, the usual kind, the orbital moment cancels the spin, so americium may really have no moment.", "r²SCAN puts the filled 5f levels of americium too high and the empty ones too low, so the real gap may be much wider than r²SCAN's, as it was by 1.5 to 2 eV in our tests of three dioxides.", "With spin–orbit coupling a gap in r²SCAN is usually too narrow, so it needn't be nearer the real one than the gap without.", "r²SCAN can choose the wrong magnetic order, or give one to a crystal that really has none."], "values": {"is_altermagnet": false, "largest_spin_moment_within_a_sphere_μB": 5.54}, "structure": {"cell": {"a": 3.963, "c": 9.734}, "sites": [["Bi", "2g", 0, 0, 0.2584], ["Am", "1c", 0.5, 0.5, 0], ["O", "4i", 0, 0.5, 0.1489], ["I", "1d", 0.5, 0.5, 0.5]], "relaxed_in": "r²SCAN", "starting_structure": "a guess, made by putting other elements into another crystal's structure, with its cell estimated from like compounds, by learned potentials and a fit to DFT's volumes"}, "ground_state": {"method": "r²SCAN", "program": "dft", "energy_above_hull_meV_per_atom": 0, "magnetic_order": "antiferromagnetic"}, "notes_on_the_results": {"notes": ["It isn't an altermagnet, since a translation takes one spin's atoms to the other's, which makes the two spins' bands the same at every k-point. None of the orders that were searched is one."]}}